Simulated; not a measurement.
{"formula": "CuIn3P2Te2", "space_group": "P-4m2", "property": "Seebeck coefficient against doping and temperature", "of": {"carriers": "holes"}, "method": {"name": "Boltzmann equation at a constant relaxation time, on HSE06's bands with spin–orbit coupling, as our own script fitted them to its levels and r²SCAN's", "program": "The DFT code and BoltzTraP2 26.3.1", "known_error": "In our tests on 16 doped crystals with gaps under 1 eV in r²SCAN, it missed 66 measured coefficients by 20 μV/K in the median, and nine in ten by under 70. Our checks add no k-points between the lines that a note describes, so a value can occasionally be off by several times what they show, above all where many bands cross near an edge, as in a supercell."}, "notes": ["Each mass is that of one parabolic band with as many holes and the same conductivity or Seebeck coefficient. Those are of the holes alone, and count the undoped crystal's own among them.", "The values without an axis are for grains of all orientations side by side.", "While one sign of carrier conducts, the coefficient depends on how the relaxation time changes with energy, and not on its length. The second set of values has scattering in proportion to the density of states, which in doped crystals missed measurements by more, nearly always falling short, and sometimes had the wrong sign.", "Doping only moves the Fermi level in the static crystal's bands, which is crude at 10²¹ per cm³. Phonon drag and polarons are left out, and whether the crystal can be so doped or so heated isn't calculated.", "The remaining notes are on the crystal's structure and ground state.", "The ground state's two gaps alone don't show whether spin–orbit coupling has inverted the bands.", "r²SCAN+rVV10 puts Cu's and Ag's filled d levels too high, so such a compound's gap is typically 0.6 to 1.1 eV too narrow, and can close.", "With spin–orbit coupling a gap in r²SCAN+rVV10 is usually too narrow, unless the bands are inverted, so it needn't be nearer the real one than the gap without."], "caution": "Some of these results are doubtful; see the notes after them.", "values": {"net_doping_per_cm3": [1e+18, 1e+19, 1e+20, 1e+21], "seebeck_coefficient_microvolt_per_K": {"300 K": [350, 182, 95, 42], "600 K": [514, 326, 178, 79], "900 K": [375, 416, 243, 108]}, "seebeck_coefficient_with_scattering_by_density_of_states_microvolt_per_K": {"300 K": [255, 85, 13, 28], "600 K": [374, 193, 58, 43], "900 K": [-310, 236, 113, 60]}, "seebeck_coefficient_by_axis_microvolt_per_K": {"a": {"300 K": [346, 179, 99, 44], "600 K": [518, 331, 187, 82], "900 K": [431, 425, 252, 111]}, "c": {"300 K": [376, 199, 75, -2], "600 K": [489, 297, 124, 13], "900 K": [91, 347, 168, 53]}}, "conductivity_over_relaxation_time_1e18_per_ohm_m_s": {"300 K": [0.083, 0.71, 4.6, 32], "600 K": [0.053, 0.51, 4.2, 32], "900 K": [0.055, 0.42, 3.8, 31]}, "conductivity_over_relaxation_time_by_axis_1e18_per_ohm_m_s": {"a": {"300 K": [0.11, 0.89, 5.7, 46], "600 K": [0.068, 0.65, 5.5, 46], "900 K": [0.069, 0.55, 5.1, 45]}, "c": {"300 K": [0.036, 0.34, 2.4, 3.3], "600 K": [0.024, 0.23, 1.7, 3.8], "900 K": [0.027, 0.15, 1.2, 4.0]}}, "undoped_seebeck_coefficient_microvolt_per_K": {"300 K": -683, "600 K": -406, "900 K": -287}, "undoped_seebeck_coefficient_with_scattering_by_density_of_states_microvolt_per_K": {"300 K": -1090, "600 K": -571, "900 K": -379}, "undoped_seebeck_coefficient_by_axis_microvolt_per_K": {"a": {"300 K": -567, "600 K": -349, "900 K": -237}, "c": {"300 K": -964, "600 K": -537, "900 K": -400}}, "undoped_conductivity_over_relaxation_time_1e18_per_ohm_m_s": {"300 K": 1.7e-06, "600 K": 0.0035, "900 K": 0.06}, "undoped_conductivity_over_relaxation_time_by_axis_1e18_per_ohm_m_s": {"a": {"300 K": 1.8e-06, "600 K": 0.0036, "900 K": 0.063}, "c": {"300 K": 1.5e-06, "600 K": 0.0032, "900 K": 0.054}}, "undoped_carriers_of_each_sign_per_cm3": {"300 K": 4200000000000.0, "600 K": 1e+16, "900 K": 2.2e+17}, "fermi_level_below_the_valence_band_top_eV": {"300 K": [-0.04, 0.03, 0.15, 0.37], "600 K": [-0.16, -0.04, 0.11, 0.36], "900 K": [-0.32, -0.14, 0.06, 0.34]}, "conductivity_mass_in_electron_masses": {"300 K": [0.34, 0.4, 0.61, 0.88], "600 K": [0.53, 0.55, 0.67, 0.88], "900 K": [0.67, 0.67, 0.73, 0.9]}, "seebeck_mass_in_electron_masses": {"300 K": [0.33, 0.38, 0.73, 1.4], "600 K": [0.59, 0.62, 0.85, 1.4], "900 K": [0.85, 0.87, 0.99, 1.3]}, "highest_power_factor_over_relaxation_time_1e10_W_per_m_K2_s": {"300 K": 5.8, "600 K": 20, "900 K": 37}, "doping_at_that_power_factor_per_cm3": {"300 K": 9e+20, "600 K": 8e+20, "900 K": 8e+20}, "seebeck_coefficient_at_that_power_factor_microvolt_per_K": {"300 K": 46, "600 K": 88, "900 K": 119}, "with_a_coefficient_of_at_least_100_microvolt_per_K": {"highest_power_factor_over_relaxation_time_1e10_W_per_m_K2_s": {"300 K": 3.9, "600 K": 20}, "doping_at_that_power_factor_per_cm3": {"300 K": 8e+19, "600 K": 6e+20}, "seebeck_coefficient_at_that_power_factor_microvolt_per_K": {"300 K": 100, "600 K": 100}}, "gap_of_these_bands_eV": 0.66}, "structure": {"cell": {"a": 4.262, "c": 12.137}, "sites": [["Cu", "1a", 0, 0, 0], ["In", "1d", 0, 0, 0.5], ["In", "2f", 0.5, 0.5, 0.2639], ["P", "2g", 0, 0.5, 0.3817], ["Te", "2g", 0, 0.5, 0.8845]], "relaxed_in": "r²SCAN+rVV10", "starting_structure": "a calculated one, made by putting other elements into a structure from the Materials Project or the Crystallography Open Database and relaxing it with the learned potential PET-OMat"}, "ground_state": {"method": "r²SCAN+rVV10", "program": "dft", "energy_above_hull_meV_per_atom": 12, "magnetic_order": "none"}, "notes_on_the_results": {"notes": ["The bands are r²SCAN's, corrected by a fit to HSE06's own levels at 47 k-points. Near the edges the fit misses a point that is left out of it by about 2 meV, on average.", "The bands have a gap of 0.66 eV, against a gap of 0.21 eV in r²SCAN with spin–orbit coupling. HSE06 was made self-consistent on a thin k-mesh, which can widen a narrow gap by about 0.05 eV.", "The sums count the calculated bands' states within 1.2 eV of the band edges, with BoltzTraP2's limit on the Fermi function's argument (fd._FD_XMAX) set to 60. For the second set, our script finds the mean squared velocity at each energy in bins of 0.005 meV, on up to eight randomly shifted k-meshes.", "BoltzTraP2 interpolated the bands from 322 k-points that symmetry leaves distinct, and misses further points near the edges by about 1 meV. The crystal's lattice planes lie up to 12.1 Å apart, so each k-point near a band edge was put on a line of 12 across the zone, at right angles to those planes. As a check, the sums were repeated with lines of half as many, and with a Fourier series that is smoother from one line to the next, each time with other random shifts. That changes the given tables of Seebeck coefficients and conductivities by 4% or less, with a coefficient's size taken as at least 86 μV/K and at most 500.", "The undoped crystal's own electrons and holes change the coefficient by 10 μV/K or more up to 10¹⁸ per cm³ at 900 K, and the second set's often at heavier doping and lower temperature too. Those values hang on the gap, and on giving electrons and holes the same relaxation time.", "The undoped values hang on the gap, and the coefficient above all on the assumption that electrons and holes have the same relaxation time. At 300 and 600 K they hold only for a perfect crystal, since a real one's defects can outnumber so few carriers.", "The highest power factor is sought among the dopings of 10¹⁷ to 10²¹ per cm³ that give the coefficient the carriers' own sign, and leave the Fermi level within 0.5 eV of the gap. At 300 and 600 K its coefficient is under 100 μV/K in size, so the carriers' own conduction of heat would leave a poor thermoelectric."]}, "run_times": {"this_property": ["r²SCAN single point, 2 runs (8 atoms): 10 s (50 k-points) and 14 s (243 k-points) on 4 vCPUs (AMD EPYC).", "r²SCAN single point with band energies, 3 runs (8 atoms, 100 k-points): from 11 s (bands at 3 k-points) to 25 s (bands at 78 k-points) on 4 vCPUs (AMD EPYC), summing to 48 s.", "r²SCAN+SOC single point with band energies, 7 runs (8 atoms, 100 k-points): from 14 s (bands at 6 k-points) to 74 s (bands at 84 k-points) on 16 vCPUs, summing to 4.2 min.", "Gaussian-process model of a hybrid's correction to the bands, 3 runs: 2 s each on 4 vCPUs (AMD EPYC), summing to 6 s.", "HSE06+SOC single point with band energies, 2 runs (8 atoms, 16 k-points, light settings): 3.7 min (bands at 18 k-points) and 3.7 min (bands at 23 k-points) on 16 vCPUs (AMD EPYC).", "BoltzTraP2, band interpolation and Boltzmann transport, 3 runs (8 atoms, 12 bands): from 22 s (322 irreducible k-points) to 41 s (253 irreducible k-points) on 4 vCPUs (AMD EPYC), summing to 94 s.", "Together these used 3.3 vCPU-hours."]}}